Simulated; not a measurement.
{"formula": "La3Pd3Pt", "space_group": "Imm2", "property": "optical response and colour of a metal", "method": {"name": "r²SCAN", "program": "dft", "known_error": "In our tests on 21 metals, its reflectance near 633 nm missed the measured one by 4 percentage points in the median, but by 19 to 28 in copper, TiN and AuAl₂, and in an earlier test by 38 in VN."}, "notes": ["The spectrum is that of independent particles, without local fields or spin–orbit coupling. The free electrons' damping isn't calculated, but taken as 0.1 eV. The transitions between bands are smeared by 0.1 eV, and their lifetimes, which would smooth peaks and dips, are left out.", "A reflectance is a flat surface's at normal incidence, and the colour is that of its mirror reflection in daylight. They and ε are means over polarisations. The film is free-standing and has that mean ε, and the sunlight is AM1.5G. The sphere is far smaller than the wavelength, and a value for a range is a mean over photon energy.", "r²SCAN misplaces the f levels of La, so the transitions from or to them are unreliable.", "The lowest plasmon is taken as the first energy at which ε₁ rises through zero with an ε₂ under 2, or under 5 if that zero is sharp. The strongest peak of energy loss can lie far higher. Over 8 eV ε₁ often grazes zero, so the plasmon can be many eV wide, and another zero could have counted. Its energy hasn't been tested against measurement."], "structure": {"cell": {"a": 3.976, "b": 4.319, "c": 19.912}, "sites": [["La", "2a", 0, 0, 0], ["La", "2a", 0, 0, 0.3633], ["La", "2b", 0, 0.5, 0.1776], ["Pd", "2a", 0, 0, 0.524], ["Pd", "2a", 0, 0, 0.8387], ["Pd", "2b", 0, 0.5, 0.7499], ["Pt", "2b", 0, 0.5, 0.6159]], "relaxed_in": "r²SCAN", "starting_structure": "a calculated one from the Alexandria database"}, "values": {"unscreened_plasma_energy_of_free_electrons_eV": 3.14, "polarisation_of_plasmon_and_onset": "none, as they are those of the mean ε", "lowest_plasmon_eV": 10.23, "interband_onset_eV": null, "reflectance_percent": {"450 nm": 48, "550 nm": 48, "633 nm": 47, "650 nm": 46}, "permittivity_at_633_nm": {"ε1": 5.3, "ε2": 17}, "interband_ε2": {"0.5 eV": 64, "0.75 eV": 31, "1 eV": 20, "1.25 eV": 17, "1.5 eV": 15, "2 eV": 17, "3 eV": 14, "5 eV": 7.6}, "colour_CIELAB": {"L*": 75, "a*": -1, "b*": -1, "C*": 1}, "sunlight_absorbed_by_an_opaque_piece_percent": 48, "daylight_through_a_10_nm_film_percent": 26, "width_of_hyperbolic_range_eV": 0.0, "absorption_of_a_small_sphere_in_water_um2_per_um3": {"400 to 700 nm": 15, "700 to 1350 nm": 7.3}, "mean_interband_ε2_from_800_to_2500_nm": 25}, "ground_state": {"method": "r²SCAN", "program": "dft", "energy_above_hull_meV_per_atom": 64, "magnetic_order": "none"}, "notes_on_the_results": {"notes": ["The free electrons' plasma energy is 3.14 eV (3.1 along a, 3.2 along b and 3.2 along c). The mean ε₁ first rises through zero at 1.33 eV, but with an ε₂ of 16 that is too damped to count as a plasmon. The lowest zero that is sharp, or has little loss, is the plasmon at 10.23 eV.", "The mean ε₂ of the transitions between bands is already over 1 at 0.3 eV, the lowest energy that is looked at, so no onset is given. A clear window, in which it stays under 1 just above the plasmon, is looked for only where the plasmon lies under 5 eV.", "At 633 nm, depending on the polarisation, it reflects 45% along a, 52% along b and 43% along c, a contrast of 10 points by the unrounded values.", "The absorption of a small sphere of it in water has no strong, clear peak between 0.5 and 5 eV, but rises to 70 μm² per μm³ by 5 eV. The sphere's plasmon needs ε₁ near −3.5 and a small ε₂.", "From 2.46 eV to 3.52 eV, ε₁ is negative for one polarisation and positive for another, and that is the widest of several such stretches. But to count as hyperbolic it has to be larger in size than ε₂ in both, and no such range is 0.05 eV wide. Within that stretch it comes nearest at 2.90 eV, where ε is 3.4 + 15i along a, −3.3 + 15i along b and 0.62 + 13i along c."]}, "run_times": {"this_property": ["r²SCAN single point with independent-particle optics (7 atoms, 432 k-points, 108-point k-mesh for the optics, 158 bands, k·p interpolation between the k-points): 2.8 min on 4 vCPUs (AMD EPYC)."]}}